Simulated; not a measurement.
{"formula": "Sr3Ga4Al7", "space_group": "C2/m", "property": "plasma frequency and Fermi velocity", "method": {"name": "r²SCAN", "program": "The DFT code and BoltzTraP2 26.3.1", "known_error": "In our tests on 28 metals, its plasma frequencies missed the measured ones by 13% in the median and were mostly too high, most of all in the magnets Fe and FeSn, at 1.7 and 2.6 times the measured."}, "notes": ["BoltzTraP2 interpolated the bands from 4004 irreducible k-points. The sums over the Fermi surface are at 300 K, without spin–orbit coupling. The plasma frequency is Drude's, unscreened. All electrons are taken to have one mean free path λ, which isn't calculated. Correlations that make electrons heavier are left out."], "structure": {"cell": {"a": 16.417, "b": 4.391, "c": 10.129, "beta": 126.06}, "sites": [["Sr", "2a", 0, 0, 0], ["Sr", "4i", 0.311, 0, 0.3086], ["Ga", "4i", 0.1339, 0, 0.8554], ["Ga", "4i", 0.342, 0, 0.7175], ["Al", "2c", 0, 0, 0.5], ["Al", "4i", 0.1505, 0, 0.4238], ["Al", "4i", 0.3314, 0, 0.9744], ["Al", "4i", 0.4968, 0, 0.7067]], "relaxed_in": "r²SCAN", "starting_structure": "a calculated one from the Alexandria database"}, "values": {"plasma_frequency_eV": 3.74, "rms_fermi_velocity_1e5_m_per_s": 6.47, "resistivity_times_mean_free_path_1e-16_ohm_m2": 24.5, "lowest_plasma_frequency_eV": 3.17, "highest_plasma_frequency_eV": 4.13, "resistivity_times_mean_free_path_along_best_axis_1e-16_ohm_m2": 19.8, "resistivity_times_mean_free_path_along_worst_axis_1e-16_ohm_m2": 31.2}, "ground_state": {"method": "r²SCAN", "program": "dft", "energy_above_hull_meV_per_atom": 86, "magnetic_order": "none"}, "notes_on_the_results": {"notes": ["The plasma frequency is 4.13 eV along b, 3.85 at 10° from the normal to the bc plane and 3.17 at 10° from c, with a root mean square of 3.74. On their own k-mesh, these sums have 0.27 states per eV and atom at the Fermi level.", "The resistivity times λ is 19.8 × 10⁻¹⁶ Ω m² along b, 25.0 at 14° from the normal to the bc plane and 31.2 at 14° from c, with a harmonic mean of 24.5."]}, "run_times": {"this_property": ["r²SCAN single point with band energies, 10 runs (14 atoms, 160 k-points): from 9 s (bands at 85 k-points) to 54 s (bands at 1,412 k-points) on 16 vCPUs, summing to 5.0 min.", "BoltzTraP2, band interpolation and Boltzmann transport, 4 runs (14 atoms): from 4 s (6 bands, 85 irreducible k-points) to 11 s (7 bands, 1,412 irreducible k-points) on 4 vCPUs (Intel Xeon), summing to 25 s.", "BoltzTraP2, band interpolation and Boltzmann transport (14 atoms, 7 bands, 4,004 irreducible k-points): 39 s on 32 vCPUs (Intel Xeon).", "Together these used 1.7 vCPU-hours."]}}